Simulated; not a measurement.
{"formula": "BaMgAsF", "space_group": "P4/nmm", "property": "point defect", "of": {"defect": "Nd on Ba's site"}, "method": {"name": "HSE06 supercell at one k-point, with the atoms held where r²SCAN left them after a search in PBEsol, and corrected for its size, with the 4f electrons of Nd held in the core, as many as Nd³⁺ has", "program": "VASP 6.6.1, with our DFT code for the band gap and the permittivities, and pydefect 0.10.1 for the correction", "known_error": "This sort of defect wasn't checked systematically, but donors' levels deeper than 0.1 eV were 0.3 eV from measured ones on average, and anion vacancies' 0.5 eV; any level at which the 4f shell of Nd gains or loses an electron is missing, and so is any charge that needs one."}, "notes": ["Charges from +1 to −1 were calculated, in a supercell of 48 atoms whose images lie 9.8 Å apart. There, at one mean-value k-point, away from Γ, VASP relaxed nine defect structures with PBEsol, and then, with r²SCAN, the best at each charge that the defect held. A relaxation stops, often at its first step in the second functional, once it is predicted to gain under 4 meV more in the first or 8 meV in the second, and that gain is counted. One that runs out of steps may have up to 50 meV left. The size correction (after Kumagai and Oba) uses a static permittivity of 13.1 to 13.7 by axis.", "Only the nearest neighbours are listed, so longer bonds may be left out.", "A shallow level's depth isn't the hybrid's own, since the model takes its mass and permittivity from the study in r²SCAN.", "The remaining notes are on the crystal's structure and ground state.", "The gap in r²SCAN is typically 20 to 30% too narrow, by our tests."], "caution": "Some of these results are doubtful; see the notes after them.", "values": {"host_band_gap_eV": 2.2, "stable_charges": [1, 0], "further_charges_may_be_stable": true, "transition_levels": [{"charges": "+1/0", "above_valence_band_eV": 2.17, "below_conduction_band_eV": 0.03, "kind": "shallow donor"}]}, "structure": {"origin_choice": 2, "cell": {"a": 4.397, "c": 9.608}, "sites": [["Ba", "2c", 0.25, 0.25, 0.346], ["Mg", "2a", 0.75, 0.25, 0], ["As", "2c", 0.25, 0.25, 0.8401], ["F", "2b", 0.75, 0.25, 0.5]], "relaxed_in": "r²SCAN", "starting_structure": "a calculated one, made by putting other elements into a structure from the Materials Project or the Crystallography Open Database and relaxing it with the learned potential PET-OMat"}, "ground_state": {"method": "r²SCAN", "program": "our DFT code", "energy_above_hull_meV_per_atom": 0, "magnetic_order": "none"}, "notes_on_the_results": {"notes": ["VASP then ran HSE06 on three of the defect's structures and on the perfect cell, with the atoms held. Those are the states that were stable in r²SCAN or might become so, and the hybrid hasn't tested any other charge. The valence-band top is the perfect cell's highest level, moved by r²SCAN's step from its k-point to the true top, and the gap of 2.2 eV is HSE06's by our DFT code.", "As the Fermi level rises through the gap, the defect's charge goes from +1 to 0. (+1/0) is shallow: no deeper state of its electron was found, and a hydrogen-like model with a calculated band mass of 0.45 free-electron masses binds it by roughly 0.034 eV. No negative state was found to be stable in the gap (but no starting structure put a second electron into the first one's distortion).", "Counting from the valence-band top, the study from r²SCAN's energies, in the same gap, has (+1/0) at 1.96 eV. That study's energy at a charge of 0 isn't plain r²SCAN's, whose self-interaction tends to spread a carrier. The trapped electron's energy is taken from its orbital, as calculated in the same structure without that carrier.", "At a charge of +1, it has 4 F at 2.34 Å and 4 As at 3.52 Å, where Ba had 4 F at 2.65 Å and 4 As at 3.59 Å.", "The 4f electrons of Nd are held in the core, so any band edge, level or trapping that they would bring is left out. At a charge of −1 the extra electrons spread widely from each of the search's usual starting structures that settled in PBEsol, whose conduction band lies too low. So three distorted starting structures were relaxed again at a k-point where that band lies 0.38 eV higher. None gave a settled structure with those electrons localised in the gap. A DX centre isn't ruled out."]}, "run_times": {"this_property": ["Our DFT code, r²SCAN single point (8 atoms, 64 k-points): 8 s on 4 vCPUs (AMD EPYC).", "Our DFT code, HSE06 single point (8 atoms, 64 k-points): 23 s on 16 vCPUs (AMD EPYC).", "Our DFT code, r²SCAN single point with band energies (8 atoms, 147 k-points, bands at 4 k-points): 8 s on 4 vCPUs (AMD EPYC).", "Our DFT code, r²SCAN DFPT Γ-point phonons, permittivity and Born charges with their ground state (8 atoms, 72 k-points, further k-points of its own for the field's response): 32 s on 16 vCPUs (AMD EPYC).", "pydefect, finite-size charge corrections, 18 runs: 2 to 4 s each on 4 vCPUs (AMD EPYC), summing to 61 s.", "Its runs, timed or not, include those on the perfect crystal, and the semilocal search for the defect's structures."]}}